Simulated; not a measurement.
{"formula": "Y2Ta2GeSi", "space_group": "P4mm", "property": "relaxed structure and formation energy", "method": {"name": "r²SCAN", "program": "dft", "known_error": "On alloys and other crystals with few anions or none in our tests, it missed measured formation enthalpies by 0.05 eV per atom and volumes by 1.5% on average. Its competing phases and elements may have used any of our builds. Put on one zero, their energies agreed within 0.13 meV per atom in nine of ten, but about one magnetic run in fifty ended in another state."}, "notes": ["A learned potential took the relaxation's first steps, and DFT finished it. No distortion of lower symmetry was looked for, except any that an order of spins or orbitals brings, so the crystal may be unstable against one.", "The values with spin–orbit coupling rest on a further run, with no atom moved and the spins started along c. All the others leave it out.", "The hull is built from a list of measured and predicted phases of these elements, in the same method. Most of those were relaxed by a learned potential and then loosely by DFT, which in a few left the potential's cell as it was.", "In our tests the cohesive energies of 22 transition metals missed by 0.4 eV per atom on average, and a compound carries its elements' errors in proportion.", "The states at the Fermi level are averaged over about 0.1 eV.", "A label such as Y1 counts that element's sites, in the structure's order.", "Our list of phases has no other structure of this formula, so none was compared.", "r²SCAN can give a metal moments that are too large, or that the real one lacks, and can choose the wrong order."], "structure": {"cell": {"a": 3.997, "c": 7.853}, "sites": [["Y", "1a", 0, 0, 0], ["Y", "1b", 0.5, 0.5, 0.2952], ["Ta", "2c", 0.5, 0, 0.6521], ["Ge", "1a", 0, 0, 0.4083], ["Si", "1b", 0.5, 0.5, 0.8848]], "relaxed_in": "r²SCAN", "before_relaxation": {"source": "a calculated one from the Open Quantum Materials Database", "space_group": "P4mm", "cell": {"a": 4.014, "c": 7.803}, "sites": [["Y", "1a", 0, 0, 0], ["Y", "1b", 0.5, 0.5, 0.2964], ["Ta", "2c", 0.5, 0, 0.6524], ["Ge", "1a", 0, 0, 0.404], ["Si", "1b", 0.5, 0.5, 0.8903]]}}, "values": {"formation_energy_eV_per_atom": -0.69, "energy_above_hull_meV_per_atom": 45, "cohesive_energy_eV_per_atom": 6.14, "band_gap_eV": 0.0, "states_at_fermi_level_per_eV_per_atom": 0.31, "unenhanced_sommerfeld_coefficient_mJ_per_K2_per_mol_of_atoms": 0.73, "density_g_per_cm3": 8.48, "volume_Å3_per_atom": 20.91, "magnetic_order": "ferromagnetic", "kind_of_order_is_decided_in_this_method": true, "net_moment_μB_per_formula_unit": 1.31, "formation_energy_with_spin_orbit_eV_per_atom": -0.689, "band_gap_with_spin_orbit_eV": 0.0, "states_at_fermi_level_with_spin_orbit_per_eV_per_atom": 0.32, "dimensions_of_bonding": 3, "is_polar": true, "nearest_neighbours_Å": {"Ta–Si": 2.71, "Ta–Ge": 2.77, "Y–Ge": 2.96, "Y–Si": 2.97}, "neighbours": {"Y1": "4 Si at 2.97 Å, 1 Ge at 3.21 Å, 4 Ta at 3.39 Å and 4 Y at 3.65 Å", "Y2": "4 Ge at 2.96 Å, 1 Si at 3.22 Å, 4 Ta at 3.44 Å and 4 Y at 3.65 Å", "Ta": "2 Si at 2.71 Å, 2 Ge at 2.77 Å, 4 Ta at 2.83 Å and 4 Y (2 at 3.39 and 2 at 3.44 Å)", "Ge": "4 Ta at 2.77 Å and 5 Y (4 at 2.96 and 1 at 3.21 Å)", "Si": "4 Ta at 2.71 Å and 5 Y (4 at 2.97 and 1 at 3.22 Å)"}, "shortest_distances_of_other_pairs_Å": {"Ge–Ge": 4.0, "Si–Si": 4.0}, "lowest_mixture_of_other_formulas": [{"formula": "Y5Ge3", "space_group": "P6_3/mcm", "share_of_atoms": 0.444, "formation_energy_eV_per_atom": -0.927, "structure_is_from": "the Materials Project"}, {"formula": "Ta3Si", "space_group": "P4_2/n", "share_of_atoms": 0.222, "formation_energy_eV_per_atom": -0.482, "structure_is_from": "the Materials Project"}, {"formula": "Ta2Si", "space_group": "I4/mcm", "share_of_atoms": 0.167, "formation_energy_eV_per_atom": -0.611, "structure_is_from": "the Materials Project"}, {"formula": "YTaSi", "space_group": "P4/nmm", "share_of_atoms": 0.167, "formation_energy_eV_per_atom": -0.681, "structure_is_from": "OQMD"}], "energy_above_that_mixture_meV_per_atom": 45}, "notes_on_the_results": {"notes": ["The formation energy is relative to hcp Y (ferromagnetic in r²SCAN, unlike the real metal; the moments lower that metal by about 40 meV per Y atom), bcc Ta, diamond Ge and diamond Si."]}, "run_times": {"relaxation_and_ground_state": ["The learned potential PET-MAD, first guess at the structure, which DFT may not use (6 atoms): 9 s on 4 vCPUs (Intel Xeon).", "r²SCAN single point, 12 runs: from 8 s (6 atoms, 294 k-points, light settings) to 47 s (12 atoms, 150 k-points, spin-polarised, light settings) on 4 vCPUs (AMD EPYC), summing to 4.4 min.", "r²SCAN single point, 4 runs (spin-polarised): from 21 s (12 atoms, 392 k-points) to 43 s (24 atoms, 96 k-points, light settings) on 16 vCPUs (AMD EPYC), summing to 1.8 min.", "r²SCAN relaxation (6 atoms, 294 k-points, spin-polarised, 6 steps): 11 s on 16 vCPUs (AMD EPYC).", "r²SCAN single point with band energies (6 atoms, 784 k-points, bands at 178 k-points, spin-polarised): 15 s on 16 vCPUs (AMD EPYC).", "r²SCAN single point with density of states (6 atoms, 144 k-points, 1,152-point k-mesh for the density of states, spin-polarised): 23 s on 4 vCPUs (AMD EPYC).", "r²SCAN+SOC single point with density of states (6 atoms, 144 k-points, 1,152-point k-mesh for the density of states): 20 s on 16 vCPUs (AMD EPYC).", "Together these used 61 vCPU-minutes."]}}